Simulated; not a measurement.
{"formula": "CaMgCo2F8", "space_group": "Cmmm", "property": "refractive index and optical absorption", "method": {"name": "r²SCAN+U by independent particles, moved to HSE06's gap, without excitons, local fields, phonons or spin–orbit coupling", "program": "dft", "known_error": "We have no test on magnets, and in our tests on 54 other crystals with direct gaps over 1.2 eV, it missed the refractive index measured below the gap by 3% on average."}, "notes": ["In a magnet one shift for all transitions is crude, and those within an ion's own shell, which colour many such crystals, are missing.", "The onsets share the error of HSE06's gap. In our tests on 44 magnetic insulators of 3d metals, HSE06 missed the measured gap, mostly an edge of absorption, by 0.7 eV on average, and was usually too wide.", "The remaining notes are on the crystal's structure and ground state.", "In our tests on five chlorides and bromides, the gap in r²SCAN with a U was up to 1.5 eV too narrow. We have tested no fluoride, whose gap may be several eV too narrow.", "r²SCAN+U can choose the wrong magnetic order, or give one to a crystal that really has none."], "structure": {"cell": {"a": 6.7, "b": 6.831, "c": 6.514}, "sites": [["Ca", "2a", 0, 0, 0], ["Mg", "2d", 0, 0, 0.5], ["Co", "4l", 0, 0.5, 0.2604], ["F", "4i", 0, 0.3216, 0], ["F", "4j", 0, 0.2992, 0.5], ["F", "8o", 0.2, 0, 0.2747]], "relaxed_in": "r²SCAN+U (U = 2.3 eV on Co)", "starting_structure": "a calculated one from the Alexandria database"}, "values": {"refractive_index_at_long_wavelengths": 1.47, "electronic_permittivity": 2.16, "refractive_index_at_589_nm": 1.48, "refractive_index_at_589_nm_by_polarisation": {"along a": 1.47, "along b": 1.47, "along c": 1.49}, "birefringence_at_long_wavelengths": 0.026, "birefringence_at_589_nm": 0.027, "abbe_number": 84, "onset_of_direct_absorption_at_1_per_μm_eV": 7.18, "onset_above_band_gap_eV": 2.04, "onset_of_direct_absorption_at_10_per_μm_eV": 7.49, "direct_absorption_at_589_nm_per_μm": 0, "efficiency_of_an_ideal_solar_cell_0.5_μm_thick_by_direct_absorption_percent": 0.0}, "ground_state": {"method": "r²SCAN+U", "program": "dft", "energy_above_hull_meV_per_atom": 39, "magnetic_order": "antiferromagnetic"}, "notes_on_the_results": {"notes": ["Every transition is moved up by 1.14 eV, which makes the least direct gap 5.15 eV, as in HSE06. That is also its band gap, to within 0.02 eV.", "The transition across r²SCAN+U's least direct gap is forbidden or nearly so: its Kane energy 2|p|²/m is under 0.01 eV. No transition at that point up to 3.0 eV higher has a mean Kane energy of 1 eV.", "Direct absorption that is under 1 per μm, but can still matter in a thick piece, begins at the least direct gap of 5.15 eV.", "Some polarisation reaches 1 per μm at 6.20 eV, and each has done so by 6.40 eV. But they don't all reach it at once until 7.59 eV. By axis, it is first reached at 6.34 eV along a, 6.39 eV along b and 6.20 eV along c.", "Up to 12 eV, the mean ε₂, smoothed, has peaks of 0.46 at 8.1 eV and 1.5 at 10.2 eV."]}, "run_times": {"this_property": ["HSE06 single point with band energies (24 atoms, 16 k-points, bands at 1 k-point, spin-polarised): 50 s on 16 vCPUs (AMD EPYC).", "r²SCAN+U single point with independent-particle optics, 2 runs (24 atoms, 128 k-points, spin-polarised): 47 s (1 k-point for the optics, 70 empty bands) and 17 min (97 empty bands) on 16 vCPUs (AMD EPYC).", "Together these used 5.0 vCPU-hours."]}}